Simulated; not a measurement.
{"formula": "Ru4Zn3", "space_group": "I4/mmm", "property": "optical response and colour of a metal", "method": {"name": "r²SCAN", "program": "dft", "known_error": "In our tests on 21 metals, its reflectance near 633 nm missed the measured one by 4 percentage points in the median, but by 19 to 28 in copper, TiN and AuAl₂, and in an earlier test by 38 in VN."}, "notes": ["The spectrum is that of independent particles, without local fields or spin–orbit coupling. The free electrons' damping isn't calculated, but taken as 0.1 eV. The transitions between bands are smeared by 0.1 eV, and their lifetimes, which would smooth peaks and dips, are left out.", "A reflectance is a flat surface's at normal incidence, and the colour is that of its mirror reflection in daylight. They and ε are means over polarisations. The film is free-standing and has that mean ε, and the sunlight is AM1.5G. The sphere is far smaller than the wavelength, and a value for a range is a mean over photon energy.", "The lowest plasmon is taken as the first energy at which ε₁ rises through zero with an ε₂ under 2, or under 5 if that zero is sharp. The strongest peak of energy loss can lie far higher. Over 8 eV ε₁ often grazes zero, so the plasmon can be many eV wide, and another zero could have counted. Its energy hasn't been tested against measurement."], "values": {"unscreened_plasma_energy_of_free_electrons_eV": 3.79, "least_unscreened_plasma_energy_over_polarisations_eV": 2.31, "polarisation_of_plasmon_and_onset": "across c", "lowest_plasmon_eV": 13.52, "interband_onset_eV": null, "reflectance_percent": {"450 nm": 66, "550 nm": 63, "633 nm": 61, "650 nm": 61}, "permittivity_at_633_nm": {"ε1": 12, "ε2": 41}, "interband_ε2": {"0.5 eV": 50, "0.75 eV": 42, "1 eV": 27, "1.25 eV": 36, "1.5 eV": 42, "2 eV": 41, "3 eV": 34, "5 eV": 7.5}, "colour_CIELAB": {"L*": 83, "a*": 0, "b*": -3, "C*": 3}, "sunlight_absorbed_by_an_opaque_piece_percent": 37, "daylight_through_a_10_nm_film_percent": 9, "width_of_hyperbolic_range_eV": 0.0, "absorption_of_a_small_sphere_in_water_um2_per_um3": {"400 to 700 nm": 6.5, "700 to 1350 nm": 2.7}, "mean_interband_ε2_from_800_to_2500_nm": 38}, "structure": {"cell": {"a": 2.787, "c": 24.422}, "sites": [["Ru", "4e", 0, 0, 0.1423], ["Ru", "4e", 0, 0, 0.4252], ["Zn", "2a", 0, 0, 0], ["Zn", "4e", 0, 0, 0.286]], "relaxed_in": "r²SCAN", "starting_structure": "a calculated one from the Alexandria database"}, "ground_state": {"method": "r²SCAN", "program": "dft", "energy_above_hull_meV_per_atom": 52, "magnetic_order": "none"}, "notes_on_the_results": {"notes": ["The free electrons' plasma energy is 3.79 eV (4.3 across c and 2.3 along c). The plasmon is given for light polarised across c, where the crystal conducts best. That polarisation's ε₁ first rises through zero at 0.83 eV, but with an ε₂ of 37 that is too damped to count as a plasmon. The lowest zero that is sharp, or has little loss, is the plasmon at 13.52 eV.", "Up to 8 eV, the mean ε₂ of the transitions between bands has a local peak of 43 at 1.6 eV. For light polarised across c, the ε₂ of the transitions between bands is already over 1 at 0.3 eV, the lowest energy that is looked at, so no onset is given. A clear window, in which it stays under 1 just above the plasmon, is looked for only where the plasmon lies under 5 eV.", "The absorption of a small sphere of it in water has no strong, clear peak between 0.5 and 5 eV, but rises to 70 μm² per μm³ by 5 eV. The sphere's plasmon needs ε₁ near −3.5 and a small ε₂.", "From 0.41 eV to 0.83 eV, ε₁ is negative for one polarisation and positive for another, and that is the widest of several such stretches. But to count as hyperbolic it has to be larger in size than ε₂ in both, and no such range is 0.05 eV wide. Within that stretch it comes nearest at 0.54 eV, where ε is −31 + 58i across c and 28 + 55i along c."]}, "run_times": {"this_property": ["r²SCAN single point with independent-particle optics (7 atoms, 648 k-points, 102 bands, k·p interpolation between the k-points): 91 s on 4 vCPUs (AMD EPYC)."]}}